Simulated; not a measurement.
{"formula": "Rh2InSi", "space_group": "P4/mmm", "property": "electric field gradients and quadrupole couplings", "method": {"name": "r²SCAN", "program": "dft", "known_error": "In our tests on 74 crystals, 83 quadrupole couplings of various elements lay typically 10% from the measured ones, and within 25% four times in five, though small ones can be far off."}, "notes": ["The gradients are for atoms at rest. Vzz is the tensor's principal value of largest size. A coupling is the size of eQVzz/h, for the isotope's tabulated quadrupole moment Q (Stone, IAEA, INDC(NDS)-0833, 2021).", "Spin–orbit coupling is left out, which can move the gradients at and beside In. In our tests it moved some heavy elements' by next to nothing, and Bi's in Bi₂Se₃ by over half."], "caution": "Some of these results are doubtful; see the notes after them.", "values": {"sites": {"Rh": {"Vzz_1e21_V_per_m2": -1.15, "asymmetry": 0.0}, "In": {"Vzz_1e21_V_per_m2": -7.24, "asymmetry": 0.0, "Vzz_axis": "along c", "isotope": "115In", "quadrupole_coupling_size_MHz": 135, "highest_NQR_line_MHz": 22.5}, "Si": {"Vzz_1e21_V_per_m2": -1.09, "asymmetry": 0.0}}}, "structure": {"cell": {"a": 2.895, "c": 6.972}, "sites": [["Rh", "2g", 0, 0, 0.2975], ["In", "1c", 0.5, 0.5, 0], ["Si", "1d", 0.5, 0.5, 0.5]], "relaxed_in": "r²SCAN", "starting_structure": "a calculated one from the Alexandria database"}, "ground_state": {"method": "r²SCAN", "program": "dft", "energy_above_hull_meV_per_atom": 38, "magnetic_order": "none"}, "notes_on_the_results": {"notes": ["By Löwdin's projections, In's p orbital along the axis of Vzz holds 0.82 electrons, and the two across it 0.69 each on average. These counts move charge from anions to cations, so they compare only between sites with like neighbours, and to about 0.03 electron. In our tests an imbalance of under 0.2 electron followed the gradient poorly.", "At Rh and Si, a coarser mesh of k-points may change the gradient by up to a quarter, or by 0.04 × 10²¹ V/m² where it is small.", "The remaining notes are on the crystal's structure and ground state.", "Another structure of this formula, one from Alexandria in space group Pmmn, lies 21 meV per atom below the crystal."]}, "run_times": {"this_property": ["r²SCAN single point with electric field gradients (4 atoms, 17,248 k-points): 18 s on 16 vCPUs (Intel Xeon).", "r²SCAN single point with electric field gradients (4 atoms, 6,400 k-points): 37 s on 4 vCPUs (Intel Xeon).", "r²SCAN single point (4 atoms, 3,584 k-points): 32 s on 4 vCPUs (Intel Xeon).", "Together these used 9.4 vCPU-minutes."]}}